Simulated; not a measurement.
{"formula": "ZnS", "space_group": "P6_3mc", "property": "second-order optical susceptibility", "method": {"name": "r²SCAN perturbation theory to third order, for the electrons at low frequency with the ions held", "program": "The DFT code, with our own scripts for the figures over directions", "known_error": "In our tests on 17 crystals with gaps over 1.5 eV in r²SCAN, a main entry was typically 15% from the one measured with infrared light and at worst 3 times it, in NaNO₂, and small entries were far rougher."}, "notes": ["The response has local fields but no excitons, and keeps r²SCAN's own gap, which is about 2.7 eV on its k-mesh, though a mesh can miss the band edges.", "d is half of χ⁽²⁾, in Voigt's notation with x along a and z along c. Symmetry, and Kleinman's at low frequency, gives the entries that aren't listed, and all change sign in the inverted crystal.", "A powder's d is Kurtz and Perry's root mean square over orientations, which ignores phase matching. The largest d is a size, without its sign.", "The remaining notes are on the crystal's structure and ground state.", "The gap in r²SCAN is typically 20 to 30% too narrow, by our tests."], "values": {"powder_d_pm_per_V": 6.13, "largest_d_with_pump_and_harmonic_polarised_alike_pm_per_V": 11.5, "light_polarised_for_that_d": "along c", "d_pm_per_V": {"d33": 11.5, "d31": -5.53}, "refractive_indices_for_light_polarised": {"across c": 2.329, "along c": 2.331}, "miller_ratio_pm_per_V": 0.071}, "measured": ["Measured on ZnS (wurtzite, P63mc): refractive index 2.26 (at 2000 nm, in the basal plane).", "Measured on ZnS (wurtzite, P63mc): refractive index 2.35 (single crystal, at 671 nm, along c, artificial crystals, microscope).", "Measured on ZnS (hexagonal, P63mc): refractive index 2.35 (at 633 nm, in the basal plane).", "Measured on ZnS (α, P63mc): refractive index 2.368 (at 600 nm, along c, 298 K)."], "structure": {"cell": {"a": 3.81, "c": 43.577}, "sites": [["Zn", "2a", 0, 0, 0], ["Zn", "2a", 0, 0, 0.2142], ["Zn", "2b", "1/3", "2/3", 0.0714], ["Zn", "2b", "1/3", "2/3", 0.2856], ["Zn", "2b", "1/3", "2/3", 0.4286], ["Zn", "2b", "1/3", "2/3", 0.6428], ["Zn", "2b", "1/3", "2/3", 0.8571], ["S", "2a", 0, 0, 0.0535], ["S", "2a", 0, 0, 0.2677], ["S", "2b", "1/3", "2/3", 0.1249], ["S", "2b", "1/3", "2/3", 0.3391], ["S", "2b", "1/3", "2/3", 0.4821], ["S", "2b", "1/3", "2/3", 0.6963], ["S", "2b", "1/3", "2/3", 0.9107]], "relaxed_in": "r²SCAN", "starting_structure": "a calculated one from the Materials Project"}, "ground_state": {"method": "r²SCAN", "program": "dft", "energy_above_hull_meV_per_atom": 0, "magnetic_order": "none"}, "notes_on_the_results": {"notes": ["Miller's ratio is the powder's d over the cube of the mean linear susceptibility. The run bounds its own numerical error at 0.01 pm/V in an entry of d."]}, "run_times": {"this_property": ["r²SCAN DFPT Raman tensors and χ⁽²⁾ with their ground state (28 atoms, 36 k-points, 121-point k-mesh for the density and further k-points of its own for the field's response): 7.6 min on 16 vCPUs (Intel Xeon)."]}}